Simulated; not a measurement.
{"formula": "CaIrZn", "space_group": "Imma", "property": "Mössbauer parameters", "of": {"nucleus": "193Ir"}, "method": {"name": "r²SCAN", "program": "dft", "known_error": "These runs use's own PAW data, which differ from the ground state's."}, "notes": ["Spin–orbit coupling is left out, which can move the gradients at and beside Ir. In our tests it moved some heavy elements' by next to nothing, and Bi's in Bi₂Se₃ by over half."], "values": {"sites": {"Ir": {"isomer_shift_mm_per_s": 0.45, "quadrupole_splitting_mm_per_s": -4.91, "Vzz_1e21_V_per_m2": -31.8, "asymmetry": 0.03, "Vzz_axis": "towards a neighbouring Ir"}}}, "structure": {"cell": {"a": 5.238, "b": 5.608, "c": 7.283}, "sites": [["Ca", "4e", 0, 0.25, 0.6338], ["Ir", "4a", 0, 0, 0], ["Zn", "4c", 0.25, 0.25, 0.25]], "relaxed_in": "r²SCAN", "starting_structure": "a calculated one from the Alexandria database"}, "ground_state": {"method": "r²SCAN", "program": "dft", "energy_above_hull_meV_per_atom": 24, "magnetic_order": "none"}, "notes_on_the_results": {"notes": ["The parameters are for atoms at rest. Velocities are for the γ ray of 73 keV. The splitting has the sign of eQVzz, for the ground level's tabulated quadrupole moment Q of +751 mb (Stone, IAEA, INDC(NDS)-0833, 2021).", "By Löwdin's projections in the DFT code, Ir's d orbitals hold 8.36 electrons, and dxy + dx²−y² − (dxz + dyz)/2 − dz² is +0.16, with z along the axis of Vzz. These counts move charge from anions to cations, so they compare only between sites with like neighbours, and to about 0.03 electron. A positive imbalance makes Vzz more positive, but uneven p orbitals, which aren't counted, often outweigh it.", "The isomer shift is against Ir metal, from the density at the nucleus by a straight line that is fitted to the measured shifts of 7 sites. So few sites make the known error itself unsure, and five of them are complex ions, which we calculated in salts of our own choice."]}, "run_times": {"this_property": ["r²SCAN single point with electric field gradients (6 atoms, 3,888 k-points): 61 s on 4 vCPUs (Intel Xeon).", "r²SCAN single point with electric field gradients on a coarser k-mesh as a check (6 atoms, 12×12×12 k-mesh): 26 s on 4 vCPUs (Intel Xeon).", "r²SCAN single point (6 atoms, 800 k-points): 20 s on 4 vCPUs (AMD EPYC).", "Together these used 7.1 vCPU-minutes."]}}